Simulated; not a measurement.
{"formula": "SiC", "crystal": "4H-SiC", "space_group": "P6_3mc", "property": "how much a point defect lowers the lattice thermal conductivity", "of": {"defect": "Y on C's site", "site": "2a (0, 0, 0.1874)", "charge": 3, "unpaired_electrons": 0, "guest's_distance_from_that_site_in_r²SCAN_Å": 1.02, "masses_amu": {"Y": 88.9, "C": 12.0}, "1e20_per_cm3_as_percent_of_the_atoms": 0.1}, "series": ["Defects on C's site in 4H-SiC, at a charge of +3, as scatterers of heat", "Y on C's site in 4H-SiC, at each charge, as a scatterer of heat", "Y on C's site in different crystals, at a charge of +3, as a scatterer of heat"], "method": {"programs": "VASP 6.6.1 for the forces, phono3py 4.13 for three-phonon scattering and the Boltzmann equation, FourPhonon 1.3 for four-phonon scattering, and our own scripts for the sum over the three lowest branches, isotope scattering (by Tamura's formula), relaxations, force constants and T-matrix", "steps": ["The defect's spin and starting structure were taken from a separate search of ours in VASP, among several structures. By that search's energies in r²SCAN, set against HSE06's band edges, this is its stable charge for Fermi levels from 0.63 to 1.27 eV above the valence-band top, in a gap of 3.14 eV.", "It was relaxed in r²SCAN in supercells of 72 and 256 sites, and from r²SCAN's structure in HSE06 and in PBEsol in 72, each at that method's own lattice constants, in a uniform background charge. Since one k-point can distort a defect in the small supercell, r²SCAN relaxed it there with 3 symmetric ones, and the force that one alone then leaves was taken out of the other two methods' relaxations. Its distances and stretching constants are given for the large supercell in r²SCAN, and for the small one in the other two.", "In each of those, force constants were calculated for the guest and its first neighbours, and for any far-moved or spin-bearing atoms and their neighbours, by moves of ±0.02 Å, with symmetry used for equivalent atoms. In r²SCAN's small supercell that was done for the nearest 21 atoms, out to about the second neighbours, and every method takes the outer ones' part from there. HSE06 and PBEsol take the change from the small supercell to the large one from r²SCAN. Further out, to about 8 Å, the change in the force constants comes from the defect's strain and the pure crystal's third-order constants.", "Each phonon's rate of scattering is the T-matrix's, which holds to all orders for one defect in an endless crystal (after Mingo and others, 2010). It's averaged over the defect's orientations, multiplied by the concentration, and added to the phonon's other rates. A rate that is given for a frequency is a weighted mean over the phonons within about 12% of it, each scaled to it as the fourth power (or within about 20% and as the square, for the pure crystal's). So near a sharp resonance it can be far from the rate at that very frequency. Mass and bonds interfere, so their separate parts don't add up to the whole. A resonance here is a frequency at which one scattering channel's phase shift rises through an odd multiple of π/2, where that channel scatters as strongly as it can. It may be sharp or very broad, and is counted only if the shift goes on by at least 0.1π before it falls back. The shifts are found with the crystal's spectrum smoothed over about 0.2% of its highest frequency, so a resonance that needs a sharper feature of that spectrum, such as a flat band's edge, isn't counted. In 200 tests on coarser grids of frequencies and wavevectors, 96% gave the same result within 3%. In the others the lowest resonance moved by up to 60%, or was found on only one grid.", "The pure crystal was relaxed in each method, at 0 K and with no thermal expansion. HSE06's was relaxed in r²SCAN with the hybrid's change in the forces and stress added, as found in a supercell of 72 atoms.", "Its harmonic force constants come from moving each atom by ±0.02 Å, in r²SCAN in a supercell of 256 atoms. HSE06's and PBEsol's are those, plus the method's own difference from r²SCAN in 72 atoms. Each supercell has one k-point, away from Γ, and a cutoff of 420 eV. The dipoles' long-range part has VASP's Born charges in PBEsol, and the electronic permittivity in r²SCAN from our DFT code. It's multiplied by 1.02 in HSE06 and 0.92 in PBEsol, as fitted to their distant force constants.", "Its third- and fourth-order constants were fitted to the forces in small, randomly shaken supercells, in r²SCAN and in PBEsol. HSE06 has no fit of its own. It takes r²SCAN's, with the third order multiplied by 1.03, the ratio of the two methods' cubic forces in one shaken supercell.", "The conductivity is the lattice's alone, with three-phonon, four-phonon and natural isotope scattering, and is a mean over directions unless one is named. Relaxation times were summed over a mesh of 3,703 wavevectors, except in the three lowest branches, which our own script summed over 6,000 distinct ones that crowd towards Γ. There the three- and four-phonon rates are interpolated, with the three-phonon ones near Γ calculated on meshes two and four times as fine. For longer waves than were calculated, both are taken to fall as the square of the frequency. What the full solution of the Boltzmann equation adds to the relaxation times' result was taken from a mesh of 1,125 wavevectors, and the tunnelling between branches was added."], "known_error": "This method missed our pass mark against measurements at 300 K. For 11 impurities that give few free carriers, r²SCAN's added thermal resistivity is typically off by a factor of 1.6, either way, where the mark was 1.5. The worst three are off by 2.5 to 3, and the conductivity itself typically by 22%. Of 21 pairs of their samples that differ clearly, 15 are in the right order. A twelfth impurity gave no result. It's much worse for dopants that give free carriers. For five in Si, 3C-SiC and GaN, the measured added resistivity is typically four times r²SCAN's, and can be far more, probably because the carriers' own scattering is left out. So these values aren't those of a crystal with that many free carriers. The change in the force constants is cut off beyond the nearest atoms, in every method alike. Against r²SCAN's own forces for a frozen sound wave, on ten dopants, that put the bonds' part of the scattering off by about 10% in the middle of the acoustic band, and by a typical factor of 1.5 (2.7 at worst) at the lowest frequencies tested, either way. Against published calculations of 12 defects, r²SCAN's added resistivity is within 40% for nine. For three shallow dopants it's about two to four times smaller than theirs, which we haven't explained."}, "results": {"r²SCAN": {"mean_conductivity_at_300_K_without_free_carriers_W_per_m_K": {"pure": 412, "1e17 per cm³": 407, "1e18 per cm³": 375, "1e19 per cm³": 260, "1e20 per cm³": 114, "1e21 per cm³": 37.6}, "defects_per_cm3_that_lower_it_by": {"a tenth": 1.2e+18, "half": 2.2e+19}, "with_1e20_defects_per_cm3": {"fall_at_300_K_percent": 72, "added_thermal_resistivity_at_300_K_m_K_per_kW": 6.3, "conductivity_at_300_K_with_part_of_the_scattering_W_per_m_K": {"the change of mass alone": 167, "the change of the bonds alone": 166}, "other_conductivities_W_per_m_K": {"across c, at 300 K": {"pure": 438, "with_defects": 113}, "along c, at 300 K": {"pure": 361, "with_defects": 116}, "at 200 K": {"pure": 898, "with_defects": 181}, "at 400 K": {"pure": 260, "with_defects": 87.7}, "at 600 K": {"pure": 150, "with_defects": 63.7}, "with boundaries that limit free paths to 20 nm, at 300 K": {"pure": 32.1, "with_defects": 19.4}, "with boundaries that limit free paths to 100 nm, at 300 K": {"pure": 93.8, "with_defects": 33.7}, "with boundaries that limit free paths to 1000 nm, at 300 K": {"pure": 233, "with_defects": 52.0}}, "below_which_half_of_the_heat_is_carried_by_relaxation_times_at_300_K": {"frequency_THz": {"pure": 5.1}, "free_path_nm": {"pure": 700}}, "mean_scattering_rates_of_phonons_at_300_K_per_ns": {"2 THz": {"by_the_defects": 1.4, "by_their_mass_alone": 0.64, "by_their_bonds_alone": 0.49, "in_the_pure_crystal": 1.9}, "3 THz": {"by_the_defects": 18, "by_their_mass_alone": 4.4, "by_their_bonds_alone": 2.8, "in_the_pure_crystal": 6.6}, "4 THz": {"by_the_defects": 380, "by_their_mass_alone": 24, "by_their_bonds_alone": 11, "in_the_pure_crystal": 6.6}, "6 THz": {"by_the_defects": 220, "by_their_mass_alone": 340, "by_their_bonds_alone": 180, "in_the_pure_crystal": 22}, "8 THz": {"by_the_defects": 250, "by_their_mass_alone": 100, "by_their_bonds_alone": 260, "in_the_pure_crystal": 30}, "12 THz": {"by_the_defects": 250, "by_their_mass_alone": 70, "by_their_bonds_alone": 250, "in_the_pure_crystal": 100}}}, "lowest_resonance": {"frequency_THz": 3.9}, "the_guest's_neighbours": [{"to": "1 Si", "distance_Å": 2.36, "stretching_constant_eV_per_Å2": 14.9}, {"to": "1 Si", "distance_Å": 2.38, "stretching_constant_eV_per_Å2": 16.8}, {"to": "2 C", "distance_Å": 2.43, "stretching_constant_eV_per_Å2": 5.8}, {"to": "2 Si", "distance_Å": 2.75, "stretching_constant_eV_per_Å2": 6.5}], "C's_neighbours_in_the_pure_crystal": [{"to": "4 Si", "distance_Å": 1.89, "stretching_constant_eV_per_Å2": 10.1}], "principal_stiffnesses_against_moving_that_atom_alone_eV_per_Å2": {"Y": [11.0, 17.6, 38.6], "C in the pure crystal": [25.3, 25.3, 25.5]}}, "HSE06": {"mean_conductivity_at_300_K_without_free_carriers_W_per_m_K": {"pure": 454, "1e17 per cm³": 448, "1e18 per cm³": 409, "1e19 per cm³": 278, "1e20 per cm³": 120, "1e21 per cm³": 39.6}, "defects_per_cm3_that_lower_it_by": {"a tenth": 1e+18, "half": 2e+19}, "with_1e20_defects_per_cm3": {"fall_at_300_K_percent": 74, "added_thermal_resistivity_at_300_K_m_K_per_kW": 6.1, "conductivity_at_300_K_with_part_of_the_scattering_W_per_m_K": {"the change of mass alone": 176, "the change of the bonds alone": 178}, "other_conductivities_W_per_m_K": {"across c, at 300 K": {"pure": 482, "with_defects": 119}, "along c, at 300 K": {"pure": 396, "with_defects": 122}, "at 200 K": {"pure": 973, "with_defects": 188}, "at 400 K": {"pure": 287, "with_defects": 92.6}, "at 600 K": {"pure": 165, "with_defects": 67.5}, "with boundaries that limit free paths to 20 nm, at 300 K": {"pure": 33.0, "with_defects": 19.9}, "with boundaries that limit free paths to 100 nm, at 300 K": {"pure": 98.2, "with_defects": 34.7}, "with boundaries that limit free paths to 1000 nm, at 300 K": {"pure": 251, "with_defects": 53.7}}, "below_which_half_of_the_heat_is_carried_by_relaxation_times_at_300_K": {"frequency_THz": {"pure": 5.1}, "free_path_nm": {"pure": 820}}, "mean_scattering_rates_of_phonons_at_300_K_per_ns": {"2 THz": {"by_the_defects": 1.4, "by_their_mass_alone": 0.65, "by_their_bonds_alone": 0.44, "in_the_pure_crystal": 1.8}, "3 THz": {"by_the_defects": 17, "by_their_mass_alone": 4.4, "by_their_bonds_alone": 2.5, "in_the_pure_crystal": 6.0}, "4 THz": {"by_the_defects": 350, "by_their_mass_alone": 24, "by_their_bonds_alone": 10, "in_the_pure_crystal": 5.9}, "6 THz": {"by_the_defects": 210, "by_their_mass_alone": 330, "by_their_bonds_alone": 170, "in_the_pure_crystal": 20}, "8 THz": {"by_the_defects": 240, "by_their_mass_alone": 98, "by_their_bonds_alone": 250, "in_the_pure_crystal": 30}, "12 THz": {"by_the_defects": 250, "by_their_mass_alone": 69, "by_their_bonds_alone": 250, "in_the_pure_crystal": 91}}}, "lowest_resonance": {"frequency_THz": 3.9}, "the_guest's_neighbours": [{"to": "1 Si", "distance_Å": 2.34, "stretching_constant_eV_per_Å2": 15.3}, {"to": "1 Si", "distance_Å": 2.37, "stretching_constant_eV_per_Å2": 17.9}, {"to": "2 C", "distance_Å": 2.41, "stretching_constant_eV_per_Å2": 6.1}, {"to": "2 Si", "distance_Å": 2.74, "stretching_constant_eV_per_Å2": 6.3}], "C's_neighbours_in_the_pure_crystal": [{"to": "4 Si", "distance_Å": 1.88, "stretching_constant_eV_per_Å2": 10.6}], "principal_stiffnesses_against_moving_that_atom_alone_eV_per_Å2": {"Y": [11.0, 17.9, 39.5], "C in the pure crystal": [26.1, 26.1, 26.2]}}, "PBEsol": {"mean_conductivity_at_300_K_without_free_carriers_W_per_m_K": {"pure": 415, "1e17 per cm³": 410, "1e18 per cm³": 378, "1e19 per cm³": 257, "1e20 per cm³": 106, "1e21 per cm³": 34.2}, "defects_per_cm3_that_lower_it_by": {"a tenth": 1.2e+18, "half": 2e+19}, "with_1e20_defects_per_cm3": {"fall_at_300_K_percent": 75, "added_thermal_resistivity_at_300_K_m_K_per_kW": 7.0, "conductivity_at_300_K_with_part_of_the_scattering_W_per_m_K": {"the change of mass alone": 162, "the change of the bonds alone": 143}, "other_conductivities_W_per_m_K": {"across c, at 300 K": {"pure": 440, "with_defects": 105}, "along c, at 300 K": {"pure": 363, "with_defects": 107}, "at 200 K": {"pure": 888, "with_defects": 161}, "at 400 K": {"pure": 262, "with_defects": 82.9}, "at 600 K": {"pure": 151, "with_defects": 61.4}, "with boundaries that limit free paths to 20 nm, at 300 K": {"pure": 31.6, "with_defects": 19.3}, "with boundaries that limit free paths to 100 nm, at 300 K": {"pure": 92.0, "with_defects": 33.6}, "with boundaries that limit free paths to 1000 nm, at 300 K": {"pure": 230, "with_defects": 50.4}}, "below_which_half_of_the_heat_is_carried_by_relaxation_times_at_300_K": {"frequency_THz": {"pure": 4.9}, "free_path_nm": {"pure": 850}}, "mean_scattering_rates_of_phonons_at_300_K_per_ns": {"2 THz": {"by_the_defects": 2.2, "by_their_mass_alone": 0.76, "by_their_bonds_alone": 0.72, "in_the_pure_crystal": 2.2}, "3 THz": {"by_the_defects": 97, "by_their_mass_alone": 5.4, "by_their_bonds_alone": 5.1, "in_the_pure_crystal": 6.0}, "4 THz": {"by_the_defects": 130, "by_their_mass_alone": 32, "by_their_bonds_alone": 78, "in_the_pure_crystal": 5.8}, "6 THz": {"by_the_defects": 170, "by_their_mass_alone": 310, "by_their_bonds_alone": 160, "in_the_pure_crystal": 23}, "8 THz": {"by_the_defects": 240, "by_their_mass_alone": 79, "by_their_bonds_alone": 230, "in_the_pure_crystal": 35}, "12 THz": {"by_the_defects": 240, "by_their_mass_alone": 71, "by_their_bonds_alone": 240, "in_the_pure_crystal": 100}}}, "lowest_resonance": {"frequency_THz": 3.4}, "the_guest's_neighbours": [{"to": "1 Si", "distance_Å": 2.36, "stretching_constant_eV_per_Å2": 14.1}, {"to": "1 Si", "distance_Å": 2.39, "stretching_constant_eV_per_Å2": 16.2}, {"to": "2 C", "distance_Å": 2.42, "stretching_constant_eV_per_Å2": 5.6}, {"to": "2 Si", "distance_Å": 2.74, "stretching_constant_eV_per_Å2": 5.3}], "C's_neighbours_in_the_pure_crystal": [{"to": "4 Si", "distance_Å": 1.89, "stretching_constant_eV_per_Å2": 10.2}], "principal_stiffnesses_against_moving_that_atom_alone_eV_per_Å2": {"Y": [9.6, 16.1, 34.9], "C in the pure crystal": [24.3, 24.3, 24.3]}}}, "agreement": "At 300 K, 1e20 of these defects per cm³ lower the mean conductivity by 72% in r²SCAN, 74% in HSE06 and 75% in PBEsol. So the methods agree closely on the added resistivity, whose largest value is 1.15 times the smallest. Beside that of the C that it replaces, the guest's mean stiffness is 12% lower in r²SCAN, 13% lower in HSE06 and 17% lower in PBEsol. In every method the changes of mass and of the bonds scatter about equally. The lowest resonance is at 3.9 THz in r²SCAN, 3.9 THz in HSE06 and 3.4 THz in PBEsol.", "structure": {"host": {"cell_in_Å": {"r²SCAN": {"a": 3.076, "c": 10.071}, "HSE06": {"a": 3.069, "c": 10.048}, "PBEsol": {"a": 3.079, "c": 10.08}}, "sites_in_r²SCAN": [["Si", "2a", 0.0, 0.0, 0.0], ["Si", "2b", 0.3333, 0.6667, 0.25], ["C", "2a", 0.0, 0.0, 0.1874], ["C", "2b", 0.3333, 0.6667, 0.4381]], "starting_structure": "a calculated one from the Alexandria database"}, "the_guest's_place_in_r²SCAN_as_fractions_of_the_cell": [0.78, 0.889, 0.104], "nearby_atoms_in_r²SCAN_in_Å_from_the_guest_with_x_along_a_and_y_in_the_plane_of_a_and_b": [["Y", 0.0, 0.0, 0.0], ["Si", 0.54, 0.31, -2.27], ["Si", -1.32, -0.76, 1.83], ["C", -1.08, 1.19, -1.82], ["C", 0.49, -1.53, -1.82], ["C", -2.57, 0.27, 0.83], ["C", -1.05, -2.36, 0.83], ["Si", 0.65, 2.13, 1.61], ["Si", 2.17, -0.5, 1.62], ["Si", -2.63, 0.27, -1.1], ["Si", -1.09, -2.41, -1.1], ["C", 2.06, 1.19, -1.74], ["C", -0.97, 2.85, 0.82], ["C", 1.98, -2.26, 0.82], ["Si", -1.02, 2.96, -1.09], ["Si", 2.05, -2.36, -1.09]]}, "notes": {"on all the methods": ["These values are for this defect alone, spread at random, with no clusters or precipitates. The higher concentrations may be far more than the crystal can dissolve.", "A charged defect comes with free carriers or with other defects that balance its charge, and their own scattering is left out, as is any heat that carriers conduct. For a shallow dopant, the free carriers can scatter more than the dopant does.", "The charge's pull on the ions is included only within the supercell. In 16 tests in r²SCAN, carrying it on to 11 Å by Coulomb's law typically raised the added resistivity by about 10% (from −4 to +21%), so it's probably a little low here, unless other charges screen that pull. The rates at the lowest frequencies typically rose by half, and at most nearly threefold, while some others fell. In 56 more tests it moved the lowest resonance by over 10% in about a tenth, and at most by a factor of two.", "In r²SCAN the guest has moved 1.0 Å off the site of the C that it replaces, so it isn't a plain substitution, and is more like an interstitial beside a vacancy.", "Spin–orbit coupling is left out.", "In r²SCAN, the added resistivity at 1e20 per cm³ changes by 4.4% without the finest mesh of wavevectors, by relaxation times, and by 1.2% if the second neighbours' own force constants come from the strain alone.", "In the small supercell, one k-point leaves a force of up to 0.19 eV/Å in r²SCAN on the structure that was relaxed with several. So the defect feels its periodic images strongly there, and the other methods' differences from r²SCAN are less sure.", "The pure crystal's own force constants and scattering rates were calculated once beforehand, in 392 core-hours, which the runs below leave out.", "VASP prints its BRMIX warning once in a charged cell's first, rough run, since that starts from neutral atoms' density. That one is harmless."], "on PBEsol": ["Its highest filled level lies only 0.24 eV below the lowest empty one of that spin. The force constants are sensitive to that gap, and phonons may also scatter by exciting the electrons, which is left out."]}, "run_times": ["r²SCAN relaxation in VASP, 3 runs (72 to 256 atoms): 405 to 3,001 s each on 32 vCPUs (AMD EPYC, Intel Xeon).", "r²SCAN relaxation in VASP (72 atoms): 127 s on 16 vCPUs (AMD EPYC).", "r²SCAN force constants in VASP, 2 runs (72 atoms): 665 to 2,314 s each on 16 vCPUs (Intel Xeon).", "the change in the force constants, and the supercell's stability, 8 runs: 2 to 3 s each on 4 vCPUs (AMD EPYC, Intel Xeon).", "r²SCAN force constants in VASP, 9 runs (256 atoms): 1,878 to 3,832 s each on 32 vCPUs (AMD EPYC).", "the change in the force constants, matched between the supercells, 3 runs: 1 to 2 s each on 4 vCPUs (Intel Xeon).", "the T-matrix, and the Boltzmann equation in phono3py, 3 runs: 340 to 423 s each on 16 vCPUs (AMD EPYC).", "the scattering's phase shifts, for any resonances, 3 runs: 65 to 99 s each on 16 vCPUs (AMD EPYC, Intel Xeon).", "HSE06 relaxation in VASP (72 atoms): 349 s on 16 vCPUs (AMD EPYC).", "HSE06 force constants in VASP, 2 runs (72 atoms): 2,264 to 2,281 s each on 16 vCPUs (Intel Xeon).", "PBEsol relaxation in VASP (72 atoms): 150 s on 16 vCPUs (AMD EPYC).", "PBEsol force constants in VASP (72 atoms): 1,545 s on 16 vCPUs (AMD EPYC)."]}